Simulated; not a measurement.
{"formula": "C10H10O2S2", "space_group": "P2_1", "property": "Bader charges", "method": {"name": "r²SCAN+rVV10, with Bader's analysis of the density", "program": "our DFT code", "known_error": "In our tests on over 100 crystals, our DFT code's and VASP's mean charges of an element differed by 0.01 e in the median, and by about 0.3 e at most, in perchlorates, where our DFT code's match a calculation with all the electrons."}, "notes": ["Sites are numbered by element in the order of the structure's list, and are given only where an element's atoms differ by 0.05 e or more.", "A Bader charge is not an oxidation state: in a salt it's usually smaller, and in an alloy it also counts how the atoms share the space.", "Our own script averages the atoms' charges, and gives any maximum of the density on a bond between two like atoms of a non-metal or metalloid to those atoms.", "The remaining notes are on the crystal's structure and ground state.", "In a crystal of molecules, the gap in r²SCAN+rVV10 was typically 35 to 45% narrower than by G₀W₀ in our tests."], "values": {"mean_charges_e": {"C": -0.09, "H": 0.08, "O": -1.39, "S": 1.44}, "charges_of_unlike_sites_e": {"C1": -0.02, "C2": -0.03, "C3": -0.02, "C4": 0.0, "C5": -0.02, "C6": -0.23, "C7": -0.17, "C8": 0.0, "C9": -0.17, "C10": -0.23, "H1": 0.06, "H2": 0.09, "H3": 0.09, "H4": 0.05, "H5": 0.05, "H6": 0.05, "H7": 0.08, "H8": 0.11, "H9": 0.11, "H10": 0.07, "S1": 2.65, "S2": 0.23}, "mean_basin_volumes_Å3": {"C": 10.7, "H": 6.1, "O": 17.8, "S": 16.8}}, "structure": {"cell": {"a": 5.843, "b": 9.802, "c": 8.36, "beta": 97.78}, "sites": [["C", "2a", 0.0147, 0, 0.1832], ["C", "2a", 0.0228, 0.4398, 0.9697], ["C", "2a", 0.1296, 0.8432, 0.9852], ["C", "2a", 0.1082, 0.1364, 0.6898], ["C", "2a", 0.2064, 0.9668, 0.2923], ["C", "2a", 0.321, 0.8086, 0.0957], ["C", "2a", 0.3219, 0.2164, 0.7377], ["C", "2a", 0.3641, 0.87, 0.2498], ["C", "2a", 0.4292, 0.3151, 0.6587], ["C", "2a", 0.4583, 0.799, 0.6529], ["H", "2a", -0.0232, 0.1642, 0.7653], ["H", "2a", 0.037, 0.1547, 0.5652], ["H", "2a", 0.0964, 0.7958, 0.8673], ["H", "2a", 0.1083, 0.5732, 0.7815], ["H", "2a", 0.1399, 0.0274, 0.7079], ["H", "2a", 0.1731, 0.468, 0.054], ["H", "2a", 0.2338, 0.0154, 0.4095], ["H", "2a", 0.2839, 0.8252, 0.5979], ["H", "2a", 0.4818, 0.6888, 0.6567], ["H", "2a", 0.5038, 0.3442, 0.227], ["O", "2a", 0.1139, 0.3167, 0.4008], ["O", "2a", 0.3684, 0.518, 0.4584], ["S", "2a", 0.3395, 0.3714, 0.4611], ["S", "2a", 0.4696, 0.1875, 0.9289]], "relaxed_in": "r²SCAN+rVV10", "starting_structure": "a measured one from the Crystallography Open Database"}, "ground_state": {"method": "r²SCAN+rVV10", "program": "our DFT code", "energy_above_hull_meV_per_atom": 179, "magnetic_order": "none"}, "notes_on_the_results": {"notes": ["The remaining notes are on the crystal's structure and ground state.", "Its volume ends 8% smaller and its cell's b ends 6% shorter than in the measured structure from which it began. The calculation leaves out thermal and zero-point expansion."]}, "run_times": {"this_property": ["Our DFT code, r²SCAN+rVV10 single point with Bader charges (48 atoms, 90 k-points): 45 s on 16 vCPUs (Intel Xeon)."]}}